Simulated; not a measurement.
{"formula": "HgCdOSe", "space_group": "Pca2_1", "property": "Bader charges", "method": {"name": "r²SCAN, with Bader's analysis of the density", "program": "our DFT code", "known_error": "In our tests on over 100 crystals, our DFT code's and VASP's mean charges of an element differed by 0.01 e in the median, and by about 0.3 e at most, in perchlorates, where our DFT code's match a calculation with all the electrons."}, "notes": ["A Bader charge is not an oxidation state: in a salt it's usually smaller, and in an alloy it also counts how the atoms share the space.", "Our own script averages the atoms' charges, and gives any maximum of the density on a bond between two like atoms of a non-metal or metalloid to those atoms.", "Electrons between the atoms, as in an electride, count as an atom's unless the density has a maximum there.", "The values leave out spin–orbit coupling."], "caution": "The crystal's structure or ground state is in some doubt; see the notes after the results.", "values": {"mean_charges_e": {"Hg": 0.56, "Cd": 1.14, "O": -1.14, "Se": -0.56}, "mean_basin_volumes_Å3": {"Hg": 24.0, "Cd": 18.6, "O": 14.2, "Se": 29.0}}, "structure": {"cell": {"a": 6.701, "b": 7.968, "c": 6.433}, "sites": [["Hg", "4a", 0.0278, 0.141, 0], ["Cd", "4a", 0.1232, 0.5764, 0.1081], ["O", "4a", 0.0877, 0.5959, 0.4464], ["Se", "4a", 0.0694, 0.1651, 0.4222]], "relaxed_in": "r²SCAN", "starting_structure": "a calculated one from the Open Quantum Materials Database"}, "ground_state": {"method": "r²SCAN", "program": "our DFT code", "energy_above_hull_meV_per_atom": 127, "magnetic_order": "none"}, "notes_on_the_results": {"notes": ["The remaining notes are on the crystal's structure and ground state.", "The ground state's bands, in r²SCAN, touch or overlap only slightly, and that functional can close a real gap."]}, "run_times": {"this_property": ["Our DFT code, r²SCAN single point with Bader charges (16 atoms, 280 k-points): 24 s on 16 vCPUs (AMD EPYC)."]}}